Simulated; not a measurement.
{"formula": "Ni6Cu5Ga", "space_group": "Immm", "property": "orbital make-up of the electronic states", "method": {"name": "r²SCAN, with Löwdin's projections of the states", "program": "our DFT code", "known_error": "In our tests on 61 crystals, our DFT code and VASP agreed within 0.05 eV on a centre and 1 point on a share nine times in ten, but another choice of orbitals often changes a share by 10 to 60% of itself, and typically moves a centre by 0.1 eV, or by 0.3 for an early metal's d and 0.7 for a metal's p."}, "notes": ["Our DFT code projects the states on free atoms' orbitals, made orthogonal by Löwdin's method, and our own script averages over energy, so counts and shares are approximate.", "A shell's centre is the mean energy of the middle 80% of its filled states, over all its element's atoms, and its marks are the means around their 10% and 90% points. Its count includes its share of the bonds, so a formally empty shell has one too.", "Energies are from the Fermi level, and states are counted down to −12 eV, or −17 for Ga 4s and Ga 4p. A shell may have gaps between its marks, so its centre is a mean and needn't be a level. Weight in a distant band can pull a mark far out, and the centre too.", "Densities of states are of both spins, and are converged to about 5%, except beside narrow peaks and in dips. Those at the Fermi level are averaged over about 0.1 eV, so beside a steep edge they take in its tail.", "The rest of the states lies in shells that aren't named, such as most elements' outer s, or in no orbital, as between the atoms. Most metals' empty p shells aren't projected on, so their neighbours' counts and shares take in part of that weight."], "caution": "The crystal's structure or ground state is in some doubt; see the notes after the results.", "values": {"filled_shells": {"Ni 3d": {"electrons_per_atom": 8.9, "centre_eV": -1.5, "lower_mark_eV": -3.6, "upper_mark_eV": -0.4}, "Cu 3d": {"electrons_per_atom": 9.7, "centre_eV": -2.93, "lower_mark_eV": -4.3, "upper_mark_eV": -1.1}, "Ga 4s": {"electrons_per_atom": 1.3, "centre_eV": -7.56, "lower_mark_eV": -9.8, "upper_mark_eV": -2.7}, "Ga 4p": {"electrons_per_atom": 2.7, "centre_eV": -4.25, "lower_mark_eV": -7.1, "upper_mark_eV": -1.5}}, "states_at_the_fermi_level_per_eV_per_atom": 0.62, "mean_states_per_eV_per_atom_in_ranges_from_the_fermi_level": {"−1.5 to 0 eV": 2.11, "−0.3 to 0 eV": 1.16, "0 to 0.3 eV": 0.54, "0 to 1.5 eV": 0.35}, "shares_at_the_fermi_level_percent": {"Ni 3d": 69, "Cu 3d": 13, "Ga 4p": 3, "Ga 4s": 1, "the rest": 14}, "states_at_the_fermi_level_per_eV_per_atom_of_its_element": {"Ni 3d": 0.85, "Cu 3d": 0.2, "Ga 4s": 0.089, "Ga 4p": 0.2}}, "structure": {"cell": {"a": 3.597, "b": 6.836, "c": 10.76}, "sites": [["Ni", "4g", 0, 0.2536, 0], ["Ni", "8l", 0, 0.248, 0.3335], ["Cu", "2b", 0, 0.5, 0.5], ["Cu", "4i", 0, 0, 0.1645], ["Cu", "4j", 0.5, 0, 0.328], ["Ga", "2c", 0.5, 0.5, 0]], "relaxed_in": "r²SCAN", "starting_structure": "a calculated one from the Alexandria database"}, "ground_state": {"method": "r²SCAN", "program": "our DFT code", "energy_above_hull_meV_per_atom": 61, "magnetic_order": "antiferromagnetic", "kind_of_order_is_decided_in_this_method": false}, "notes_on_the_results": {"notes": ["Within 1.5 eV of the Fermi level the density of states, per eV and atom and averaged over about 0.1 eV, is highest (2.87) at −0.45 eV. Within 1.5 eV of the Fermi level it is lowest (0.27) at +0.80 eV.", "The remaining notes are on the crystal's structure and ground state.", "The magnetic order is undecided, since the lowest states are too close to rank with confidence. DFT often gives a metal weak moments that the real one lacks, so this one's may not be real."]}, "run_times": {"this_property": ["Our DFT code, r²SCAN single point with density of states (24 atoms, 200 k-points, 1,080-point k-mesh for the density of states, spin-polarised): 4.0 min on 16 vCPUs (AMD EPYC)."]}}